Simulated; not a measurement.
{"formula": "Na(H3PO4)(H2PO4)", "space_group": "P2_1/c", "property": "spin–orbit splittings at the band edges", "method": {"name": "r²SCAN with spin–orbit coupling", "program": "dft", "known_error": "In our tests on 11 semiconductors with no atom heavier than tellurium, r²SCAN's split-off energies were typically 5% under the measured ones (in Carrier and Wei, arXiv:cond-mat/0403409), while its gaps are usually too narrow, and its spin splittings have had only one test against measurement (Sakano et al., arXiv:1205.3005)."}, "notes": ["The bands, and so the gap, were made self-consistent with spin–orbit coupling, with no atom moved.", "The crystal has an inversion, which with time reversal keeps every level twofold, so no band's spins are split.", "The remaining notes are on the crystal's structure and ground state.", "The gap in r²SCAN is typically 20 to 30% too narrow, by our tests."], "values": {"r²SCAN_gap_without_the_coupling_eV": 6.41, "r²SCAN_gap_with_the_coupling_eV": 6.41, "valence_top_at": "Γ", "conduction_bottom_at": "Γ", "valence_spin_splitting_meV": 0, "valence_spin_splitting_coefficient_α_eV_Å": 0, "conduction_spin_splitting_meV": 0, "conduction_spin_splitting_coefficient_α_eV_Å": 0}, "structure": {"cell": {"a": 8.479, "b": 7.79, "c": 10.399, "beta": 90.66}, "sites": [["Na", "4e", 0.2209, 0.0878, 0.1635], ["H", "4e", 0.0411, 0.598, 0.8998], ["H", "4e", 0.1697, 0.7073, 0.1904], ["H", "4e", 0.1915, 0.0377, 0.8595], ["H", "4e", 0.4366, 0.1546, 0.5206], ["H", "4e", 0.4745, 0.6683, 0.6655], ["P", "4e", 0.0392, 0.2413, 0.43], ["P", "4e", 0.4143, 0.5068, 0.1921], ["O", "4e", 0.0034, 0.2138, 0.5758], ["O", "4e", 0.106, 0.0859, 0.3658], ["O", "4e", 0.1136, 0.696, 0.6422], ["O", "4e", 0.1505, 0.1014, 0.9403], ["O", "4e", 0.259, 0.5561, 0.2533], ["O", "4e", 0.3842, 0.1576, 0.6074], ["O", "4e", 0.463, 0.547, 0.7008], ["O", "4e", 0.4864, 0.65, 0.1145]], "relaxed_in": "r²SCAN", "starting_structure": "a measured one, of the deuterated compound, from the Crystallography Open Database"}, "ground_state": {"method": "r²SCAN", "program": "dft", "energy_above_hull_meV_per_atom": 0, "magnetic_order": "none"}, "notes_on_the_results": {"notes": ["Without the coupling, neither edge is a threefold level that lies clear of the other bands, so no split-off energy is given."]}, "run_times": {"this_property": ["r²SCAN+SOC single point with band energies (64 atoms, 18 k-points, with a search for the band edges over many further k-points): 47 s on 16 vCPUs (AMD EPYC)."]}}